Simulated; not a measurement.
{"formula": "K2Sc2PuS6", "space_group": "C2/m", "property": "effective masses", "method": {"name": "r²SCAN+rVV10 without spin–orbit coupling or phonons, as the bare bands' conductivity masses, averaged over each edge's carriers at 300 K", "program": "The DFT code and BoltzTraP2 26.3.1", "known_error": "We have no test on magnets or on bands as narrow as its electrons', whose masses depend strongly on the functional, and whose real carriers often hop as small polarons."}, "notes": ["A carrier's mass is the harmonic mean over directions.", "The distance to the next band is the least at one k-point, among the states within 0.1 eV of the edge.", "The masses are averaged over magnetic domains.", "A density-of-states mass is that of one band with both spins which would hold as many carriers.", "The moments are held in their order, which a real crystal may have lost at 300 K. Another order, even of nearly the same energy, can halve or double a heavy mass.", "Values are capped at 50 mₑ. A heavier mass is only rough, and the interpolation's noise can make it far too light.", "In reality an actinide's 5f bands are much changed by spin–orbit coupling and by correlation, which are left out, so the figures for any edge that is made of them are only a rough guide.", "Coordinates of k are in the reciprocal axes of the conventional cell.", "The remaining notes are on the crystal's structure and ground state.", "A partly filled 5f shell has several states in r²SCAN, and a calculation can end in one that is up to 0.1 eV per atom above the lowest, with another gap and another ranking of the magnetic orders.", "r²SCAN puts the filled 5f levels of plutonium too high and the empty ones too low, so the real gap may be much wider than r²SCAN's.", "r²SCAN+rVV10 can choose the wrong magnetic order, or give one to a crystal that really has none."], "caution": "Some of these results are doubtful; see the notes after them.", "structure": {"cell": {"a": 6.597, "b": 11.556, "c": 7.71, "beta": 106.75}, "sites": [["K", "4g", 0, 0.1657, 0], ["Sc", "4h", 0, 0.3331, 0.5], ["Pu", "2c", 0, 0, 0.5], ["S", "4i", 0.2778, 0, 0.3068], ["S", "8j", 0.2336, 0.1718, 0.6923]], "relaxed_in": "r²SCAN+rVV10", "starting_structure": "a calculated one from the Alexandria database"}, "values": {"electron_mass_mₑ": 7.8, "electron_masses_by_direction_mₑ": {"along b": 3.4, "along a": 11, "normal to the ab plane": "over 50"}, "electron_density_of_states_mass_mₑ": 8.8, "effective_density_of_conduction_states_at_300_K_per_cm3": 6.5e+20, "conduction_bottom_at": "near k = (0.27, 0.57, −0.12)", "distance_to_the_next_conduction_band_of_its_spin_eV": 0.14, "distance_to_the_conduction_bottom_of_the_other_spin_eV": 1.02, "hole_mass_mₑ": 1.3, "hole_masses_by_direction_mₑ": {"along b": 0.77, "along a": 1.1, "normal to the ab plane": 19}, "hole_density_of_states_mass_mₑ": 1.2, "effective_density_of_valence_states_at_300_K_per_cm3": 3.5e+19, "valence_top_at": "Γ", "distance_to_the_next_valence_band_of_its_spin_eV": 0.42, "distance_to_the_valence_top_of_the_other_spin_eV": 0.6}, "ground_state": {"method": "r²SCAN+rVV10", "program": "dft", "energy_above_hull_meV_per_atom": 20, "magnetic_order": "ferromagnetic", "kind_of_order_is_decided_in_this_method": false}, "notes_on_the_results": {"notes": ["Electrons, whose edge lies at a point near k = (0.27, 0.57, −0.12): 3.39 mₑ along b, 11.0 along a and 750 normal to the ab plane, with a harmonic mean of 7.75. Their density-of-states mass, that of one band with both spins which would hold as many carriers as all their valleys do, is 8.80 mₑ. At the edge's own wavevector, the next band of its spin lies 0.33 eV higher. Among the states within 0.1 eV of the edge, that vertical distance falls to about 0.14 eV. The other spin's edge lies about 1.02 eV higher.", "HSE06 puts the conduction bottom at zone-boundary point k = (0, 1, 0), so the electrons' masses may differ from these.", "The gap of these bands, 0.67 eV, is well under HSE06's, 1.95, so their edges may be other states than the real ones, or have other shapes.", "The remaining notes are on the crystal's structure and ground state.", "The ground state's moments on plutonium are the spins alone, without the orbital moments that spin–orbit coupling brings. The real moments on plutonium, and their order, may be quite different, or they may vanish.", "The magnetic order is undecided, since the lowest states are too close to rank with confidence.", "The gap depends on the order: in r²SCAN+rVV10 and on the same k-points, another state, with opposed spins and no net moment, has a gap that is 0.16 eV wider.", "A distortion to a lower symmetry strains the crystal by up to 0.5% and shifts atoms by up to 0.01 Å, which is averaged out in the structure that is given."]}, "run_times": {"this_property": ["r²SCAN+rVV10 single point with band energies, 6 runs (11 atoms, 160 k-points, spin-polarised): from 83 s (bands at 1 k-point) to 2.5 min (bands at 296 k-points) on 16 vCPUs (Intel Xeon), summing to 11 min.", "BoltzTraP2, band interpolation and Boltzmann transport (11 atoms, 5 bands, 624 irreducible k-points): 10 s on 4 vCPUs (Intel Xeon).", "Together these used 3.0 vCPU-hours."]}}